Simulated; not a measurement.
{"formula": "InAs", "space_group": "F-43m", "property": "point defect", "of": {"defect": "La on In's site"}, "method": {"name": "HSE06 supercell at one k-point, with the atoms relaxed from where r²SCAN+rVV10 left them after a search in PBEsol, and corrected for its size, with r²SCAN+rVV10's changes of energy in a larger supercell of 128 atoms", "program": "VASP 6.6.1, with our DFT code for the band gap and the permittivities, our DFT code for the step to the valence-band top, and pydefect 0.10.1 for the correction", "known_error": "This sort of defect wasn't checked systematically, but donors' levels deeper than 0.1 eV were 0.3 eV from measured ones on average, and anion vacancies' 0.5 eV; those tests had no larger supercell and no relaxation in the hybrid. This method failed a later check on impurities in Ge, which was that check's only host with a gap under 1 eV. It missed 9 of 19 measured levels, and we allowed at most a fifth. With each missed one put at a band edge, it was off by 31% of the gap on average, and a guess of mid-gap by 24%. That leaves out 11 more, which it hadn't settled or hadn't been run for. Any check of this hybrid's levels against measurement, here or in the notes, used r²SCAN's step from the supercell's highest filled level to the valence-band top. None was repeated with the hybrid's own step, which is used here. That step is calculated in our DFT code, and is taken to be the same in VASP."}, "notes": ["Charges from +2 to −2 were calculated, in a supercell of 54 atoms whose images lie 12.9 Å apart. There, at one mean-value k-point, away from Γ, VASP relaxed 15 defect structures with PBEsol, and then, with r²SCAN+rVV10, the best at each charge that the defect held. A relaxation stops, often at its first step in the second functional, once it is predicted to gain under 4 meV more in the first or 8 meV in the second, and that gain is counted. One that runs out of steps may have up to 50 meV left. The size correction (after Kumagai and Oba) uses a static permittivity of 14.9, from our DFT code's perturbation theory with r²SCAN. That functional gives this crystal a direct gap of only 0.15 eV, so the permittivity is a rough one, from a coarse k-mesh that avoids the points of high symmetry.", "Where La has a partly filled d or f shell, its levels are less sure, since its starting structures and spins come from semilocal functionals, and a hybrid too can misplace such a shell.", "An electron that might trap itself beside it wasn't sought. Only the nearest neighbours are listed, so longer bonds may be left out."], "caution": "Some of these results are doubtful; see the notes after them.", "structure": {"cell": {"a": 6.082}, "sites": [["In", "4a", 0, 0, 0], ["As", "4c", 0.25, 0.25, 0.25]], "relaxed_in": "r²SCAN+rVV10", "starting_structure": "a measured one from the Crystallography Open Database"}, "values": {"host_band_gap_eV": 0.43, "stable_charges": [0], "further_charges_may_be_stable": true, "transition_levels": []}, "ground_state": {"method": "r²SCAN+rVV10", "program": "our DFT code", "energy_above_hull_meV_per_atom": 0, "magnetic_order": "none"}, "notes_on_the_results": {"notes": ["VASP then relaxed the perfect cell and three of the defect's structures in HSE06, on the same lattice but without dispersion forces. The perfect cell's atoms hardly moved. The valence-band top is the perfect cell's highest level, moved by HSE06's own step from its k-point to the true top, and the gap of 0.4 eV is HSE06's by our DFT code. The step from the perfect cell's highest filled level to the valence-band top is 0.16 eV, by two HSE06 runs in our DFT code on r²SCAN+rVV10's structures: the perfect supercell at its one k-point, and the crystal's own cell on a k-mesh. Having only one k-point shifts that level, usually downwards through the exact exchange, and counting the step from it cancels that error.", "A carrier is widely spread in the hybrid. In so small a cell its exchange with itself and the size correction then make its level too deep, so that isn't settled.", "A charge of +1 isn't counted, since its last carriers are probably the band's own, which only so small a cell holds near the defect.", "With r²SCAN+rVV10, VASP also relaxed the states that are stable or nearly so in a larger supercell, of 128 atoms whose images lie 17.2 Å apart, and corrected them likewise. That changed their energies by +0.06 eV at +2, +0.04 eV at +1 and +0.11 eV at 0. HSE06 wasn't run in that cell, and its energies at those charges are given the same changes.", "As the Fermi level rises through the gap, the defect's charge seems to go from +1 to 0. (+1/0) isn't settled, and came out 0.06 eV above the valence-band top and 0.36 eV below the conduction-band bottom. No negative state was found to be stable in the gap.", "Counting from the valence-band top, the study from r²SCAN+rVV10's energies, in the same gap, has no level in the gap.", "At a charge of 0, it has 4 As at 2.82 to 3.17 Å, where In had 4 As at 2.63 Å, and lies 1.1 Å off the site. At a charge of +1, with one unpaired electron and 76% of the atoms' spin on three As and one La, it has 4 As at 2.86 to 2.96 Å, where In had 4 As at 2.63 Å, and lies 0.8 Å off the site.", "The defect's own relaxation in HSE06 gained 0.02 eV at +2, 0.03 eV at +1 and 0.07 eV at 0. At a charge of +1 a carrier has a wide orbital, which in so small a cell gains up to 0.09 eV too much by exchange with itself, so it may be bound that much less.", "The functionals r²SCAN+rVV10, HSE06 and DD-RSH-CAM agree that this defect stays neutral, with no donor or acceptor level. Further charges may be stable in HSE06 and DD-RSH-CAM. These results aren't independent: each hybrid starts from r²SCAN+rVV10's structures and spins and tries no other charge, and r²SCAN+rVV10 takes HSE06's band edges.", "The remaining notes are on the crystal's structure and ground state.", "In r²SCAN+rVV10, a gap as narrow as this crystal's is often half the real one, or less."]}, "run_times": {"this_property": ["Our DFT code, r²SCAN single point, 2 runs (2 atoms): 2 s (6×6×6 k-mesh) and 6 s (9×9×9 k-mesh) on 4 vCPUs (AMD EPYC 9R45).", "Our DFT code, r²SCAN single point with band energies, 4 runs (2 atoms, 7×7×7 k-mesh): from 3 s (bands at 2 k-points) to 5 s (bands at 4 k-points) on 4 vCPUs, summing to 16 s.", "Our DFT code, HSE06 single point with band energies, 2 runs (2 atoms, 7×7×7 k-mesh): 5 s (bands at 1 k-point) and 17 s (bands at 2 k-points) on 16 vCPUs (AMD EPYC).", "Our DFT code, r²SCAN DFPT permittivity and Born charges with their ground state (2 atoms, 5×5×5 k-mesh): 16 s on 4 vCPUs (Intel Xeon Platinum 8488C).", "Our DFT code, r²SCAN DFPT Γ-point phonons with their ground state (2 atoms, 5×5×5 k-mesh): 31 s on 4 vCPUs (Intel Xeon Platinum 8259CL).", "pydefect, finite-size charge corrections, 18 runs: 2 to 3 s each on 4 vCPUs, summing to 37 s.", "Our DFT code, HSE06 single point of the perfect supercell for the step to the valence-band top (54 atoms, 1 k-point): 71 s on 16 vCPUs (Intel Xeon).", "Our DFT code, HSE06 single point with band edges for the step to the valence-band top (2 atoms, 392 k-points): 26 s on 16 vCPUs (Intel Xeon).", "Its runs, timed or not, include those on the perfect crystal, and the semilocal search for the defect's structures."]}}